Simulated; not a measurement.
{"pair": "Cr–Co", "atomic_numbers": [24, 27], "series": ["Short-range repulsion between Cr and another atom", "Short-range repulsion between Co and another atom"], "about": "The energy of two neutral atoms as they're pushed together, over that of the separate atoms in the same method. It sets how an ion scatters and slows in plasma etching, sputtering and implantation. Each value is that of the lowest electronic state found with the nuclei at rest. A real collision can be too fast to stay in that state, and can eject electrons, and in a solid the neighbours change the last few eV.", "method": "All-electron calculations in PySCF, spin-unrestricted, with scalar relativity (spin-free X2C), Gaussian nuclei, density fitting and no spin–orbit coupling. The basis is Dyall's uncontracted all-electron triple-zeta one, to which we added even-tempered diffuse functions, and d and f functions in its gaps. It has no counterpoise correction. Of the functionals, r²SCAN is the main one, and only ωB97M-V has a term for dispersion.", "search": "At each distance r²SCAN searched the spins and the numbers of filled σ, π, δ and φ orbitals, in the like double-zeta basis, with real orbitals and the symmetry C2v. It moved one electron at a time, tried the neighbouring distances' configurations and orbitals, and tried opposite spins on the two atoms. The other methods ranked up to twelve of its configurations within 2 eV of its lowest, in that basis. Its own lowest few and each of theirs were then run in the triple-zeta basis, where each method gives its lowest. They all start from r²SCAN's orbitals, so they can miss a state that it puts higher or lacks, as where Hartree–Fock would part the two spins further, or slide into another of the same symmetry. No solution's stability was tested, so one may be a saddle point, and too high. For each free atom, up to eight within 2 eV were run in every method. A d-block atom was also run from every high-spin filling of its s and d orbitals, and of their hybrids. Under about 100 eV, Hartree–Fock then made a like search of its own for the pair, and gives the lower of its two results. MP2 and CCSD(T) weren't run on that search's states.", "correlated_methods": "CCSD(T) is unrestricted MP2 in the triple-zeta basis, plus the difference between CCSD(T) and MP2 in the double-zeta one, without its highest empty orbitals. For the pair it's the lowest over the configurations that are lowest in r²SCAN, ωB97M-V or MP2. A run with an amplitude over 0.6 has broken down, and isn't counted, for the pair or for an atom. CCSD(T) also needs the same Hartree–Fock determinant in both bases. So under 100 eV it isn't given where a jump in the difference between their MP2 correlation energies suggests otherwise, as at about 0.2% of points. MP2 and CCSD(T) correlate the outer 31 of the 51 electrons, and are given only at distances where a gap still lies between those and the rest. In MP2 tests of four heavy pairs that freeze shallow shells, that raised the repulsion by up to 4% at 20 to 110 eV, and by up to 16% at a few eV.", "formulas": "ZBL, Kr–C and Molière aren't calculations of this pair. They're the general screened Coulomb formulas that simulators of sputtering and implantation use, with the last two on Firsov's screening length, as in SDTrimSP's manual (Mutzke et al., report IPP 2019-02).", "numerical_checks": "A sample of 89 pairs was searched again, about twice as widely. Atoms with open d shells are the hardest to search, and there is one such atom in 39 of those pairs, and two in 14. Of the sample's 1845 distances, the second search was over 0.05 eV lower at 5 (at worst by 0.08 eV, for Mg–La at 2.2 Å, or 4% of its energy of 2.11 eV), and the first at 4 (at worst by 0.12 eV, for Br–Zr at 2 Å, or 7.1% of its energy of -1.67 eV). At 24 test geometries of 12 pairs, a much finer grid, exact integrals on the same density, and dropping fewer nearly dependent functions each moved r²SCAN's repulsion by at most 0.004 eV, and at most 0.7%.", "lab_check": "This sort of pair hasn't been checked against measurements, which we have only for pairs of noble gases. Pairs of noble gases missed our check against 26 curves of 14 pairs, which were fitted to the scattering of fast beams between 1954 and 1974, and mostly come from one review (Leonas, Sov. Phys. Usp. 15, 266 (1973)). At the middles of those curves, from 0.4 to 78 eV, r²SCAN's closest approach is off by a mean 5.4% (the mark was 5%, the signed mean is +3.7% and the worst 13%), CCSD(T)'s by 5.4% and the ZBL formula's by 9.7%. In its changes between pairs, of a mean 0.61 Å, r²SCAN is off by 21% (the mark was a third), with the right sign in 219 of the 222 over 0.1 Å.", "doubts": ["CCSD(T) puts the free Co atom's configuration that is lowest in r²SCAN 0.6 eV over another. So the two methods' curves end in unlike atoms, and r²SCAN's last few eV are less sure, as are the formulas' errors against them.", "Some of these results are doubtful; see the notes after them."], "free_atoms_in_r²SCAN": {"Cr": {"spin": 6, "highest_filled_level_eV": -3.82}, "Co": {"spin": 3, "highest_filled_level_eV": -4.22}}, "energies_eV": [{"distance_Å": 0.2, "r²SCAN": 11785.8, "LDA": 11762.8, "PBE0": 11780.4, "ωB97M-V": 11785.6, "Hartree–Fock": 11795.3, "ZBL": 11649.8, "Kr–C": 11668.8, "Molière": 11322.5}, {"distance_Å": 0.25, "r²SCAN": 7142.1, "LDA": 7124.7, "PBE0": 7137.9, "ωB97M-V": 7142.0, "Hartree–Fock": 7146.0, "MP2": 7144.8, "CCSD(T)": 7144.2, "ZBL": 7193.0, "Kr–C": 7285.9, "Molière": 7215.9}, {"distance_Å": 0.3, "r²SCAN": 4581.0, "LDA": 4566.4, "PBE0": 4577.7, "ωB97M-V": 4580.7, "Hartree–Fock": 4583.5, "MP2": 4582.0, "CCSD(T)": 4581.6, "ZBL": 4700.1, "Kr–C": 4813.6, "Molière": 4910.4}, {"distance_Å": 0.35, "r²SCAN": 3102.2, "LDA": 3089.6, "PBE0": 3099.9, "ωB97M-V": 3102.5, "Hartree–Fock": 3106.5, "MP2": 3104.0, "CCSD(T)": 3103.7, "ZBL": 3202.9, "Kr–C": 3309.8, "Molière": 3498.2}, {"distance_Å": 0.4, "r²SCAN": 2198.4, "LDA": 2188.0, "PBE0": 2196.6, "ωB97M-V": 2199.0, "Hartree–Fock": 2202.8, "MP2": 2199.8, "CCSD(T)": 2199.9, "ZBL": 2255.6, "Kr–C": 2345.8, "Molière": 2575.1}, {"distance_Å": 0.45, "r²SCAN": 1570.2, "LDA": 1561.4, "PBE0": 1568.9, "ωB97M-V": 1570.7, "Hartree–Fock": 1575.6, "MP2": 1571.0, "CCSD(T)": 1571.4, "ZBL": 1631.1, "Kr–C": 1703.1, "Molière": 1941.4}, {"distance_Å": 0.5, "r²SCAN": 1092.6, "LDA": 1085.5, "PBE0": 1091.3, "ωB97M-V": 1092.9, "Hartree–Fock": 1095.6, "MP2": 1092.3, "CCSD(T)": 1092.7, "ZBL": 1205.4, "Kr–C": 1261.5, "Molière": 1489.9}, {"distance_Å": 0.6, "r²SCAN": 551.9, "LDA": 547.0, "PBE0": 551.4, "ωB97M-V": 552.6, "Hartree–Fock": 555.1, "MP2": 550.8, "CCSD(T)": 551.9, "ZBL": 693.0, "Kr–C": 726.3, "Molière": 911.1}, {"distance_Å": 0.7, "r²SCAN": 297.4, "LDA": 293.5, "PBE0": 297.3, "ωB97M-V": 298.3, "Hartree–Fock": 302.0, "MP2": 296.4, "CCSD(T)": 297.9, "ZBL": 419.7, "Kr–C": 439.9, "Molière": 576.6}, {"distance_Å": 0.8, "r²SCAN": 169.4, "LDA": 165.6, "PBE0": 169.6, "ωB97M-V": 170.4, "Hartree–Fock": 175.8, "MP2": 167.7, "CCSD(T)": 170.1, "ZBL": 264.2, "Kr–C": 277.0, "Molière": 373.5}, {"distance_Å": 0.9, "r²SCAN": 98.26, "LDA": 94.68, "PBE0": 98.66, "ωB97M-V": 99.27, "Hartree–Fock": 106.2, "MP2": 96.11, "CCSD(T)": 99.03, "ZBL": 171.4, "Kr–C": 179.6, "Molière": 246.0}, {"distance_Å": 1.0, "r²SCAN": 56.47, "LDA": 52.9, "PBE0": 57.15, "ωB97M-V": 57.6, "Hartree–Fock": 65.8, "MP2": 53.12, "CCSD(T)": 57.26, "ZBL": 113.8, "Kr–C": 119.2, "Molière": 164.1}, {"distance_Å": 1.1, "r²SCAN": 31.69, "LDA": 28.11, "PBE0": 32.63, "ωB97M-V": 32.92, "Hartree–Fock": 42.16, "MP2": 27.14, "CCSD(T)": 32.29, "ZBL": 77.19, "Kr–C": 80.54, "Molière": 110.6}, {"distance_Å": 1.2, "r²SCAN": 17.35, "LDA": 13.81, "PBE0": 18.53, "ωB97M-V": 18.75, "Hartree–Fock": 28.73, "MP2": 12.34, "CCSD(T)": 17.87, "ZBL": 53.29, "Kr–C": 55.18, "Molière": 75.17}, {"distance_Å": 1.3, "r²SCAN": 9.376, "LDA": 5.891, "PBE0": 10.76, "ωB97M-V": 10.96, "Hartree–Fock": 20.79, "MP2": 3.59, "CCSD(T)": 9.969, "ZBL": 37.38, "Kr–C": 38.22, "Molière": 51.45}, {"distance_Å": 1.4, "r²SCAN": 5.059, "LDA": 1.621, "PBE0": 6.588, "ωB97M-V": 6.814, "Hartree–Fock": 15.44, "MP2": 0.366, "CCSD(T)": 5.571, "ZBL": 26.61, "Kr–C": 26.71, "Molière": 35.42}, {"distance_Å": 1.5, "r²SCAN": 2.653, "LDA": -0.733, "PBE0": 4.072, "ωB97M-V": 4.332, "Hartree–Fock": 11.55, "MP2": -3.869, "CCSD(T)": 3.299, "ZBL": 19.2, "Kr–C": 18.81, "Molière": 24.52}, {"distance_Å": 1.6, "r²SCAN": 1.325, "LDA": -1.92, "PBE0": 2.689, "ωB97M-V": 2.937, "Hartree–Fock": 8.468, "MP2": -2.891, "CCSD(T)": 1.873, "ZBL": 14.02, "Kr–C": 13.32, "Molière": 17.04}, {"distance_Å": 1.8, "r²SCAN": -0.064, "LDA": -2.519, "PBE0": 0.89, "ωB97M-V": 1.034, "Hartree–Fock": 4.651, "MP2": -0.136, "CCSD(T)": 0.595, "ZBL": 7.738, "Kr–C": 6.772, "Molière": 8.328}, {"distance_Å": 2.0, "r²SCAN": -0.919, "LDA": -2.458, "PBE0": -0.253, "ωB97M-V": -0.177, "Hartree–Fock": 2.568, "MP2": -0.156, "CCSD(T)": -0.251, "ZBL": 4.439, "Kr–C": 3.494, "Molière": 4.121}], "closest_approach": {"about": "The turning point of a head-on collision with that energy in the centre-of-mass frame, by interpolating each method's energies.", "values": [{"energy_eV": 1, "distance_Å": {"r²SCAN": 1.635, "LDA": 1.421, "PBE0": 1.786, "ωB97M-V": 1.804, "MP2": 1.381, "CCSD(T)": 1.725, "ZBL": 2.596, "Kr–C": 2.387, "Molière": 2.411}, "formulas'_errors_in_%_of_r²SCAN's_distance": {"ZBL": 58.8, "Kr–C": 46.0, "Molière": 47.5}, "of_the_methods_but_Hartree–Fock": {"spread_in_%_of_r²SCAN's_distance": 25.9, "against_ZBL": "all stop the atoms closer together"}}, {"energy_eV": 3, "distance_Å": {"r²SCAN": 1.481, "LDA": 1.361, "PBE0": 1.575, "ωB97M-V": 1.595, "Hartree–Fock": 1.947, "MP2": 1.314, "CCSD(T)": 1.517, "ZBL": 2.149, "Kr–C": 2.047, "Molière": 2.091}, "formulas'_errors_in_%_of_r²SCAN's_distance": {"ZBL": 45.1, "Kr–C": 38.2, "Molière": 41.2}, "of_the_methods_but_Hartree–Fock": {"spread_in_%_of_r²SCAN's_distance": 19.0, "against_ZBL": "all stop the atoms closer together"}}, {"energy_eV": 10, "distance_Å": {"r²SCAN": 1.289, "LDA": 1.241, "PBE0": 1.314, "ωB97M-V": 1.318, "Hartree–Fock": 1.547, "MP2": 1.221, "CCSD(T)": 1.299, "ZBL": 1.712, "Kr–C": 1.684, "Molière": 1.749}, "formulas'_errors_in_%_of_r²SCAN's_distance": {"ZBL": 32.8, "Kr–C": 30.6, "Molière": 35.6}, "of_the_methods_but_Hartree–Fock": {"spread_in_%_of_r²SCAN's_distance": 7.6, "against_ZBL": "all stop the atoms closer together"}}, {"energy_eV": 30, "distance_Å": {"r²SCAN": 1.109, "LDA": 1.09, "PBE0": 1.115, "ωB97M-V": 1.117, "Hartree–Fock": 1.188, "MP2": 1.086, "CCSD(T)": 1.113, "ZBL": 1.364, "Kr–C": 1.367, "Molière": 1.445}, "formulas'_errors_in_%_of_r²SCAN's_distance": {"ZBL": 23.0, "Kr–C": 23.3, "Molière": 30.3}, "of_the_methods_but_Hartree–Fock": {"spread_in_%_of_r²SCAN's_distance": 2.8, "against_ZBL": "all stop the atoms closer together"}}, {"energy_eV": 100, "distance_Å": {"r²SCAN": 0.897, "LDA": 0.89, "PBE0": 0.898, "ωB97M-V": 0.899, "Hartree–Fock": 0.912, "MP2": 0.893, "CCSD(T)": 0.898, "ZBL": 1.033, "Kr–C": 1.044, "Molière": 1.126}, "formulas'_errors_in_%_of_r²SCAN's_distance": {"ZBL": 15.2, "Kr–C": 16.4, "Molière": 25.5}, "of_the_methods_but_Hartree–Fock": {"spread_in_%_of_r²SCAN's_distance": 0.9, "against_ZBL": "all stop the atoms closer together"}}, {"energy_eV": 300, "distance_Å": {"r²SCAN": 0.699, "LDA": 0.696, "PBE0": 0.698, "ωB97M-V": 0.699, "Hartree–Fock": 0.701, "MP2": 0.698, "CCSD(T)": 0.699, "ZBL": 0.772, "Kr–C": 0.782, "Molière": 0.852}, "formulas'_errors_in_%_of_r²SCAN's_distance": {"ZBL": 10.5, "Kr–C": 12.0, "Molière": 22.0}, "of_the_methods_but_Hartree–Fock": {"spread_in_%_of_r²SCAN's_distance": 0.4, "against_ZBL": "all stop the atoms closer together"}}, {"energy_eV": 1000, "distance_Å": {"r²SCAN": 0.512, "LDA": 0.511, "PBE0": 0.512, "ωB97M-V": 0.512, "Hartree–Fock": 0.513, "MP2": 0.512, "CCSD(T)": 0.512, "ZBL": 0.533, "Kr–C": 0.541, "Molière": 0.58}, "formulas'_errors_in_%_of_r²SCAN's_distance": {"ZBL": 3.9, "Kr–C": 5.5, "Molière": 13.3}, "of_the_methods_but_Hartree–Fock": {"spread_in_%_of_r²SCAN's_distance": 0.2, "against_ZBL": "all stop the atoms closer together"}}, {"energy_eV": 3000, "distance_Å": {"r²SCAN": 0.3546, "LDA": 0.3541, "PBE0": 0.3545, "ωB97M-V": 0.3547, "Hartree–Fock": 0.3548, "MP2": 0.3547, "CCSD(T)": 0.3547, "ZBL": 0.359, "Kr–C": 0.3639, "Molière": 0.3745}, "formulas'_errors_in_%_of_r²SCAN's_distance": {"ZBL": 1.2, "Kr–C": 2.6, "Molière": 5.6}, "of_the_methods_but_Hartree–Fock": {"spread_in_%_of_r²SCAN's_distance": 0.2, "against_ZBL": "all stop the atoms closer together"}}]}, "momentum_transfer_cross_section": {"about": "The classical scattering integral of 1 − cos θ over the impact area, at that energy in the centre-of-mass frame, by our own quadrature. A calculated curve counts only where it's positive, so the pair's attraction is left out. The nuclear stopping is the energy that the moving atom loses to one at rest, integrated over the impact area, and so is that area times half its loss in a head-on collision. It's for the elements' mean masses, and leaves out electronic stopping.", "values": [{"energy_eV": 100, "area_Å²": {"r²SCAN": 2.9, "LDA": 2.86, "PBE0": 2.9, "ωB97M-V": 2.9, "MP2": 2.88, "CCSD(T)": 2.91, "ZBL": 3.98, "Kr–C": 4.06, "Molière": 4.66}, "formulas'_errors_in_%_of_r²SCAN's_area": {"ZBL": 37.3, "Kr–C": 40.2, "Molière": 60.7}, "nuclear_stopping": {"Cr on Co": {"energy_in_the_laboratory_eV": 188, "eV_Å²": {"r²SCAN": 272.0, "ZBL": 373.0}}, "Co on Cr": {"energy_in_the_laboratory_eV": 213, "eV_Å²": {"r²SCAN": 308.0, "ZBL": 423.0}}}}, {"energy_eV": 300, "area_Å²": {"r²SCAN": 1.83, "LDA": 1.82, "PBE0": 1.83, "ωB97M-V": 1.83, "MP2": 1.84, "CCSD(T)": 1.83, "ZBL": 2.3, "Kr–C": 2.36, "Molière": 2.79}, "formulas'_errors_in_%_of_r²SCAN's_area": {"ZBL": 25.3, "Kr–C": 28.8, "Molière": 52.1}, "nuclear_stopping": {"Cr on Co": {"energy_in_the_laboratory_eV": 565, "eV_Å²": {"r²SCAN": 515.0, "ZBL": 646.0}}, "Co on Cr": {"energy_in_the_laboratory_eV": 640, "eV_Å²": {"r²SCAN": 584.0, "ZBL": 732.0}}}}, {"energy_eV": 1000, "area_Å²": {"r²SCAN": 1.01, "LDA": 1.01, "PBE0": 1.01, "ωB97M-V": 1.01, "MP2": 1.01, "CCSD(T)": 1.01, "ZBL": 1.14, "Kr–C": 1.18, "Molière": 1.39}, "formulas'_errors_in_%_of_r²SCAN's_area": {"ZBL": 13.4, "Kr–C": 16.9, "Molière": 37.5}, "nuclear_stopping": {"Cr on Co": {"energy_in_the_laboratory_eV": 1882, "eV_Å²": {"r²SCAN": 945.0, "ZBL": 1070.0}}, "Co on Cr": {"energy_in_the_laboratory_eV": 2133, "eV_Å²": {"r²SCAN": 1070.0, "ZBL": 1210.0}}}}, {"energy_eV": 3000, "area_Å²": {"r²SCAN": 0.531, "LDA": 0.529, "PBE0": 0.53, "ωB97M-V": 0.531, "MP2": 0.531, "CCSD(T)": 0.531, "ZBL": 0.547, "Kr–C": 0.564, "Molière": 0.625}, "formulas'_errors_in_%_of_r²SCAN's_area": {"ZBL": 3.0, "Kr–C": 6.2, "Molière": 17.9}, "nuclear_stopping": {"Cr on Co": {"energy_in_the_laboratory_eV": 5647, "eV_Å²": {"r²SCAN": 1490.0, "ZBL": 1540.0}}, "Co on Cr": {"energy_in_the_laboratory_eV": 6400, "eV_Å²": {"r²SCAN": 1690.0, "ZBL": 1740.0}}}}]}, "electronic_states": {"about": "In r²SCAN. The screening is the energy as a share of the bare nuclei's repulsion. The spin is the excess of electrons with one spin over those with the other, or 2S. Where S² is well over S(S + 1), the determinant mixes several spin states, and its spin needn't be the true ground state's. Other methods' spins are given where their lowest configuration's differs. A dipole is positive if the second atom's end is. The next configuration's energy is over the lowest's, and is given only where one that was run lies within 1 eV. It has to differ in its numbers of σ, π, δ or φ electrons, or of doubly filled orbitals.", "values": [{"distance_Å": 0.2, "screening": 0.253, "electrons": "22 σ, 24 π, 5 δ", "spin": 1, "S²": 1.34, "highest_filled_level_eV": -5.07, "dipole_D": 0.69, "next_configuration_eV": 0.45, "starts_tried": 17}, {"distance_Å": 0.25, "screening": 0.191, "electrons": "22 σ, 24 π, 5 δ", "spin": 1, "S²": 1.43, "highest_filled_level_eV": -4.54, "dipole_D": 0.2, "next_configuration_eV": 0.92, "starts_tried": 18}, {"distance_Å": 0.3, "screening": 0.147, "electrons": "22 σ, 24 π, 5 δ", "spin": 1, "S²": 1.26, "highest_filled_level_eV": -3.94, "dipole_D": 0.25, "next_configuration_eV": 0.01, "starts_tried": 12}, {"distance_Å": 0.35, "screening": 0.116, "electrons": "23 σ, 24 π, 4 δ", "spin": 1, "S²": 0.77, "highest_filled_level_eV": -4.48, "dipole_D": -1.55, "starts_tried": 8}, {"distance_Å": 0.4, "screening": 0.0942, "electrons": "23 σ, 24 π, 4 δ", "spin": 1, "S²": 0.76, "highest_filled_level_eV": -5.05, "dipole_D": -2.37, "starts_tried": 16}, {"distance_Å": 0.45, "screening": 0.0757, "electrons": "24 σ, 23 π, 4 δ", "spin": 1, "S²": 0.77, "highest_filled_level_eV": -4.82, "dipole_D": -2.12, "starts_tried": 11}, {"distance_Å": 0.5, "screening": 0.0585, "electrons": "24 σ, 23 π, 4 δ", "spin": 1, "S²": 0.76, "highest_filled_level_eV": -4.14, "dipole_D": -1.58, "next_configuration_eV": 0.32, "starts_tried": 17}, {"distance_Å": 0.6, "screening": 0.0355, "electrons": "25 σ, 22 π, 4 δ", "spin": 3, "S²": 3.75, "highest_filled_level_eV": -4.32, "dipole_D": -0.59, "next_configuration_eV": 0.26, "starts_tried": 20}, {"distance_Å": 0.7, "screening": 0.0223, "electrons": "24 σ, 22 π, 5 δ", "spin": 3, "S²": 3.77, "highest_filled_level_eV": -4.18, "dipole_D": -2.11, "next_configuration_eV": 0.77, "starts_tried": 28}, {"distance_Å": 0.8, "screening": 0.0145, "electrons": "24 σ, 21 π, 6 δ", "spin": 3, "S²": 3.77, "highest_filled_level_eV": -3.16, "dipole_D": -1.58, "next_configuration_eV": 0.03, "starts_tried": 24}, {"distance_Å": 0.9, "screening": 0.00948, "electrons": "24 σ, 21 π, 6 δ", "spin": 3, "S²": 3.79, "highest_filled_level_eV": -3.4, "dipole_D": -2.09, "next_configuration_eV": 0.29, "starts_tried": 21}, {"distance_Å": 1.0, "screening": 0.00605, "electrons": "24 σ, 21 π, 6 δ", "spin": 3, "S²": 3.8, "highest_filled_level_eV": -3.4, "dipole_D": -2.05, "next_configuration_eV": 0.12, "starts_tried": 19}, {"distance_Å": 1.1, "screening": 0.00374, "electrons": "25 σ, 20 π, 6 δ", "spin": 3, "S²": 3.76, "highest_filled_level_eV": -3.59, "dipole_D": -0.55, "next_configuration_eV": 0.09, "starts_tried": 18}, {"distance_Å": 1.2, "screening": 0.00223, "electrons": "25 σ, 20 π, 6 δ", "spin": 3, "S²": 3.76, "highest_filled_level_eV": -3.65, "dipole_D": -0.62, "spin_in_other_methods": {"MP2": 1}, "next_configuration_eV": 0.28, "starts_tried": 40}, {"distance_Å": 1.3, "screening": 0.00131, "electrons": "25 σ, 20 π, 6 δ", "spin": 3, "S²": 3.77, "highest_filled_level_eV": -3.7, "dipole_D": -0.68, "spin_in_other_methods": {"MP2": 1}, "next_configuration_eV": 0.3, "starts_tried": 41}, {"distance_Å": 1.4, "screening": 0.000759, "electrons": "25 σ, 20 π, 6 δ", "spin": 3, "S²": 3.79, "highest_filled_level_eV": -3.7, "dipole_D": -0.8, "spin_in_other_methods": {"MP2": 1}, "next_configuration_eV": 0.13, "starts_tried": 29}, {"distance_Å": 1.5, "screening": 0.000426, "electrons": "24 σ, 21 π, 6 δ", "spin": 3, "S²": 3.89, "highest_filled_level_eV": -2.78, "dipole_D": -1.13, "spin_in_other_methods": {"MP2": 1}, "next_configuration_eV": 0.06, "starts_tried": 34}, {"distance_Å": 1.6, "screening": 0.000227, "electrons": "24 σ, 21 π, 6 δ", "spin": 3, "S²": 3.99, "highest_filled_level_eV": -3.05, "dipole_D": -1.04, "spin_in_other_methods": {"MP2": 1}, "next_configuration_eV": 0.08, "starts_tried": 38}, {"distance_Å": 1.8, "screening": -1.24e-05, "electrons": "25 σ, 21 π, 5 δ", "spin": 3, "S²": 5.08, "highest_filled_level_eV": -3.44, "dipole_D": -1.1, "spin_in_other_methods": {"MP2": 5}, "next_configuration_eV": 0.05, "starts_tried": 34}, {"distance_Å": 2.0, "screening": -0.000197, "electrons": "25 σ, 21 π, 5 δ", "spin": 3, "S²": 5.55, "highest_filled_level_eV": -3.51, "dipole_D": -1.25, "next_configuration_eV": 0.03, "starts_tried": 42}]}, "convergence_with_the_basis": [{"distance_Å": 0.35, "r²SCAN_eV": {"double_zeta": 3160.4, "triple_zeta": 3102.2, "quadruple_zeta": 3100.1}, "triple_over_quadruple_in_%": 0.1}, {"distance_Å": 0.7, "r²SCAN_eV": {"double_zeta": 306.0, "triple_zeta": 297.4, "quadruple_zeta": 296.7}, "triple_over_quadruple_in_%": 0.2}, {"distance_Å": 1.1, "r²SCAN_eV": {"double_zeta": 32.41, "triple_zeta": 31.69, "quadruple_zeta": 31.65}, "triple_over_quadruple_in_%": 0.1}, {"distance_Å": 1.5, "r²SCAN_eV": {"double_zeta": 2.661, "triple_zeta": 2.653, "quadruple_zeta": 2.663}, "triple_over_quadruple_in_%": -0.4}], "against_VASP": {"about": "How close VASP's PAW files can come. These are other runs than those above: r²SCAN without spin and with Fermi smearing of 0.3 eV, for the pair and its atoms, so that both codes treat spin and occupations alike. The values are free energies. VASP had its PBE-made files, a cubic box of 11 Å and the stated cutoff. Its error is against PySCF with all electrons, and includes those of its frozen cores, its overlapping spheres, its cutoff and its box, and that of PySCF's basis. The box's reached 3.5% in tests with Cs, at 3 eV. VASP's error is given as a percentage only where the all-electron repulsion is over 3 eV. A null is a run that didn't converge or finish, as VASP's may not where its spheres overlap far.", "values": [{"distance_Å": 0.9, "all_electrons_eV": 92.12, "VASP_eV": {"Cr and Co at 400 eV": 23.32, "Cr_pv and Co_pv at 400 eV": 106.9, "Cr_sv_GW and Co_sv_GW at 900 eV": 145.1}, "error_in_%": {"Cr and Co at 400 eV": -74.7, "Cr_pv and Co_pv at 400 eV": 16.0, "Cr_sv_GW and Co_sv_GW at 900 eV": 57.5}}, {"distance_Å": 1.0, "all_electrons_eV": 50.35, "VASP_eV": {"Cr and Co at 400 eV": 8.911, "Cr_pv and Co_pv at 400 eV": 50.09, "Cr_sv_GW and Co_sv_GW at 900 eV": 71.54}, "error_in_%": {"Cr and Co at 400 eV": -82.3, "Cr_pv and Co_pv at 400 eV": -0.5, "Cr_sv_GW and Co_sv_GW at 900 eV": 42.1}}, {"distance_Å": 1.1, "all_electrons_eV": 25.52, "VASP_eV": {"Cr and Co at 400 eV": 2.148, "Cr_pv and Co_pv at 400 eV": 22.87, "Cr_sv_GW and Co_sv_GW at 900 eV": 33.67}, "error_in_%": {"Cr and Co at 400 eV": -91.6, "Cr_pv and Co_pv at 400 eV": -10.4, "Cr_sv_GW and Co_sv_GW at 900 eV": 31.9}}, {"distance_Å": 1.2, "all_electrons_eV": 11.21, "VASP_eV": {"Cr and Co at 400 eV": -0.765, "Cr_pv and Co_pv at 400 eV": 10.55, "Cr_sv_GW and Co_sv_GW at 900 eV": 14.29}, "error_in_%": {"Cr and Co at 400 eV": -106.8, "Cr_pv and Co_pv at 400 eV": -5.9, "Cr_sv_GW and Co_sv_GW at 900 eV": 27.5}}, {"distance_Å": 1.3, "all_electrons_eV": 3.283, "VASP_eV": {"Cr and Co at 400 eV": -1.959, "Cr_pv and Co_pv at 400 eV": 4.652, "Cr_sv_GW and Co_sv_GW at 900 eV": 4.441}, "error_in_%": {"Cr and Co at 400 eV": -159.7, "Cr_pv and Co_pv at 400 eV": 41.7, "Cr_sv_GW and Co_sv_GW at 900 eV": 35.3}}, {"distance_Å": 1.4, "all_electrons_eV": -0.959, "VASP_eV": {"Cr and Co at 400 eV": -2.835, "Cr_pv and Co_pv at 400 eV": 1.219, "Cr_sv_GW and Co_sv_GW at 900 eV": -0.489}}, {"distance_Å": 1.5, "all_electrons_eV": -3.158, "VASP_eV": {"Cr and Co at 400 eV": -3.687, "Cr_pv and Co_pv at 400 eV": -1.133, "Cr_sv_GW and Co_sv_GW at 900 eV": -2.927}}, {"distance_Å": 1.6, "all_electrons_eV": null, "VASP_eV": {"Cr and Co at 400 eV": -4.33, "Cr_pv and Co_pv at 400 eV": -2.787, "Cr_sv_GW and Co_sv_GW at 900 eV": -4.095}}, {"distance_Å": 1.8, "all_electrons_eV": -4.757, "VASP_eV": {"Cr and Co at 400 eV": -4.744, "Cr_pv and Co_pv at 400 eV": -4.306, "Cr_sv_GW and Co_sv_GW at 900 eV": -4.681}}, {"distance_Å": 2.0, "all_electrons_eV": -4.363, "VASP_eV": {"Cr and Co at 400 eV": -4.36, "Cr_pv and Co_pv at 400 eV": -4.225, "Cr_sv_GW and Co_sv_GW at 900 eV": -4.309}}, {"distance_Å": 2.2, "all_electrons_eV": null, "VASP_eV": {"Cr and Co at 400 eV": -3.704, "Cr_pv and Co_pv at 400 eV": -3.634, "Cr_sv_GW and Co_sv_GW at 900 eV": -3.667}}]}, "notes_on_the_results": {"doubts": ["At 1.5, 1.6, 1.8, 2 Å a coupled-cluster amplitude is over 0.25, so one determinant describes the pair poorly, and MP2 and CCSD(T) are less sure there.", "At 1.1, 1.2, 1.3, 1.4, 1.5, 1.6 Å MP2 is over 1.5 eV and over 10% from CCSD(T), so its second order isn't enough there."]}, "run_times": ["a free atom's levels in PySCF, in r²SCAN and then Hartree–Fock, to choose its frozen core, 2 runs (1 atoms): 7 s each on 16 vCPUs (AMD EPYC).", "all-electron runs of a free atom in PySCF: a search of its configurations in r²SCAN, and then LDA, PBE0, ωB97M-V, Hartree–Fock, MP2 and CCSD(T), 2 runs (1 atoms): 36 to 148 s each on 16 vCPUs (AMD EPYC).", "all-electron runs of the pair at each distance in PySCF: a search of its configurations in r²SCAN, and then LDA, PBE0, ωB97M-V, Hartree–Fock, MP2 and CCSD(T) (2 atoms): 9,146 s on 32 vCPUs (AMD EPYC).", "a search of the pair's configurations, in all-electron Hartree–Fock in PySCF (2 atoms): 1,964 s on 16 vCPUs (AMD EPYC).", "all-electron runs of a free atom in PySCF, from each high-spin filling of its s and d orbitals: r²SCAN, LDA, PBE0, ωB97M-V, Hartree–Fock, MP2 and CCSD(T), 2 runs (1 atoms): 90 to 153 s each on 16 vCPUs (AMD EPYC, Intel Xeon).", "all-electron r²SCAN single points without spin in PySCF, of the pair and its atoms (2 atoms): 201 s on 16 vCPUs (AMD EPYC)."]}